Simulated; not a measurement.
{"formula": "Hg2ZrS2", "space_group": "P-3m1", "property": "orbital make-up of the electronic states", "method": {"name": "r²SCAN+rVV10, with Löwdin's projections of the states", "program": "our DFT code", "known_error": "In our tests on 61 crystals, our DFT code and VASP agreed within 0.05 eV on a centre and 1 point on a share nine times in ten, but another choice of orbitals often changes a share by 10 to 60% of itself, and typically moves a centre by 0.1 eV, or by 0.3 for an early metal's d and 0.7 for a metal's p."}, "notes": ["Our DFT code projects the states on free atoms' orbitals, made orthogonal by Löwdin's method, and our own script averages over energy, so counts and shares are approximate.", "A shell's centre is the mean energy of the middle 80% of its filled states, over all its element's atoms, and its marks are the means around their 10% and 90% points. Its count includes its share of the bonds, so a formally empty shell has one too.", "Energies are from the valence-band top, and states are counted down to −17 eV. A shell may have gaps between its marks, so its centre is a mean and needn't be a level. Weight in a distant band can pull a mark far out, and the centre too.", "The shares of the highest filled and the lowest empty state are means over any states that are degenerate with them. Those within 0.3 eV can differ, since a flatter band nearby can outweigh that state.", "These states are calculated without spin–orbit coupling, which would split Hg 5d."], "caution": "Some of these results are doubtful; see the notes after them.", "values": {"filled_shells": {"Hg 5d": {"electrons_per_atom": 10.0, "centre_eV": -5.39, "lower_mark_eV": -5.9, "upper_mark_eV": -4.9}, "Zr 4d": {"electrons_per_atom": 2.7, "centre_eV": null, "lower_mark_eV": null, "upper_mark_eV": -1.9}, "S 3p": {"electrons_per_atom": 4.6, "centre_eV": -3.3, "lower_mark_eV": -4.9, "upper_mark_eV": -1.8}}, "shares_within_0.3_eV_of_the_valence_band_top_percent": {"Zr 4d": 5, "S 3p": 3, "Hg 5d": 2, "the rest": 90}, "shares_within_0.3_eV_of_the_conduction_band_bottom_percent": {"Zr 4d": 65, "S 3p": 18, "the rest": 17}, "shares_of_the_highest_filled_state_percent": {"S 3p": 7, "Hg 5d": 2, "Zr 4d": 1, "the rest": 90}, "shares_of_the_lowest_empty_state_percent": {"Zr 4d": 65, "S 3p": 16, "the rest": 19}}, "structure": {"cell": {"a": 3.618, "c": 11.072}, "sites": [["Hg", "2d", "1/3", "2/3", 0.387], ["Zr", "1a", 0, 0, 0], ["S", "2d", "1/3", "2/3", 0.8663]], "relaxed_in": "r²SCAN+rVV10", "starting_structure": "a calculated one from the Alexandria database"}, "ground_state": {"method": "r²SCAN+rVV10", "program": "our DFT code", "energy_above_hull_meV_per_atom": 40, "magnetic_order": "none"}, "notes_on_the_results": {"notes": ["Part of Zr 4d lies far down, among the s bands, which pull its lower mark down to −10.9 eV, and can pull its centre too, which comes out at −4.20 eV, so neither is given as a value.", "The rest of the states lies in shells that aren't named, such as most elements' outer s, or in no orbital, as between the atoms. At the valence-band top it is so large that the named shells are a poor description. Most metals' empty p shells aren't projected on, so their neighbours' counts and shares take in part of that weight.", "The remaining notes are on the crystal's structure and ground state.", "The crystal's relaxation began in space group C2/m with 5 atoms in the primitive cell, and ended within 0.03 Å of the higher symmetry of space group P-3m1.", "In r²SCAN+rVV10, a gap as narrow as this crystal's is often half the real one, or less."]}, "run_times": {"this_property": ["Our DFT code, r²SCAN+rVV10 single point with density of states (5 atoms, 243 k-points, 1,620-point k-mesh for the density of states): 14 s on 16 vCPUs (Intel Xeon)."]}}